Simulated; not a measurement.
{"material": "amorphous SiO₂/largely crystalline HfO₂ with an oxide layer of 75% Pm and 25% Ce", "family": "dipole layers between amorphous silica and largely crystalline hafnia", "design": {"dopant": "Ce", "codopant": "Pm", "share": 75}, "added_cations_1e14_per_cm2": {"Ce": 1.81, "Pm": 5.44}, "method": "Learned potentials made this structure. NEP89 quenched the two films, and PET-MAD relaxed them, and then, with every mass set to 25 u, melted the middle of the stack at 5000 K, held it at 3200 K for 4.5 ps, cooled it to 1400 K in 9 ps and then to 100 K, and relaxed it. r²SCAN in our DFT code at 500 eV (PAW, Γ point, dipole correction) then relaxed it for up to 12 steps, towards 0.12 eV/Å. Atoms tagged 0 stayed where the potentials put them, and those tagged 2 moved as one body. The undoped stacks' and crystalline oxides' values were calculated beforehand in our DFT code, with the same PAW files. A threshold shift is the vacuum step of a blank, which is the same stack with a layer of HfO₂, less this stack's. The learned potential is poor for open 4f shells, so it melted La in place of Pm, and only the DFT relaxation tells the two apart. There Pm is trivalent, with its 4f electrons held in the core, so their levels are left out of the gap.", "check_against_measurements": "This method missed its check: for six elements, differences between mean shifts were 0.32 V off, where 0.25 was allowed and predicting no change gives 0.44. That supports a large change's direction, and not its size. The other quantities are unchecked. No measured shift was compared for Ce. No measured shift was compared for Pm.", "limits": "There is no silicon channel, gate metal or fixed charge, and the layer was put at the interface by hand. The potentials have no explicit long-range electrostatics. PET-MAD's energies favour large dipoles more than r²SCAN's do, so it probably exaggerates differences between layers. The slab's free faces can set its gap. The melt's height is fixed by an assumed volume for each oxide, which the added thickness mostly repeats.", "note": "This is one small glass. Its step scatters from glass to glass by 0.6 to 1.2 V, depending on the layer, so only the mean of many is a prediction. A state's shares are as our DFT code divides it among the atoms, and another division would give other shares.", "caution": "Some of these results are doubtful; see the notes after them.", "zero_of_the_shifts": "The blank only adds HfO₂ to HfO₂, which should shift nothing, yet its vacuum step lies 0.26 ± 0.05 V from that of the stack with no layer, for an unknown cause. So the zero of these shifts is unsure by about that much, and those from the blank were mostly more negative than the measured ones.", "threshold_shift_of_all_cells_V": {"mean": -0.546, "standard_error": 0.064, "cells": 127, "mean_from_the_stack_with_no_layer": -0.279}, "r2SCAN": {"vacuum_step_hafnia_less_silica_eV": -1.736, "slab_gap_eV": 1.667, "highest_filled_state_shares": {"O": 0.95, "Si": 0.03, "Hf": 0.02, "Ce": 0.0, "Pm": 0.01}, "lowest_empty_state_shares": {"O": 0.05, "Si": 0.0, "Hf": 0.01, "Ce": 0.94, "Pm": 0.0}, "threshold_shift_V": 0.77, "largest_force_left_eV_per_angstrom": 0.101, "dopants": {"Ce": {"effective_coordination_number": 5.76, "oxygen_bond_angstrom": 2.253, "share_of_its_oxygens_on_Si": 0.62, "share_of_its_oxygens_on_Hf": 0.38}, "Pm": {"effective_coordination_number": 5.38, "oxygen_bond_angstrom": 2.364, "share_of_its_oxygens_on_Si": 0.54, "share_of_its_oxygens_on_Hf": 0.62}}, "Si_O_Si_bridges": 37, "oxygens_on_one_Si": 22, "O_O_bonds": 0}, "HSE06_on_that_structure": {"vacuum_step_hafnia_less_silica_eV": -1.906, "slab_gap_eV": 3.172}, "structure_from_the_learned_potentials": {"cell_angstrom": [10.5, 10.5, 29.0], "elements": "O Si Si Si O O O Si O O O O O O O Si O O Si Si O O Si O O Si O O Si O Si O Si O Si O O O Si O O O O O Si Si O O O Si O O O O Si O O Si O O O O O Si O Si O Si Si Si O O O O Hf O O O Hf Hf O Hf O Hf Hf O O Hf O O O O Hf O O O O Hf Hf O O O Hf O O Hf O O O O Hf O Hf Hf O O Hf Hf Hf O O O O O O O O O Hf O O Hf Hf Hf Hf O O O O Hf O O O O Ce O O O O O O Pm O Pm Pm O Ce O O O O Pm O Pm Pm", "tags": "000101011001010100111011011100010111100000010000100101010111101011000101121212111112222212121112122222221121222112121211212212111121221211222111111111111111111111111", "positions_angstrom": [[7.743, 0.365, 5.373], [9.655, 6.299, 7.992], [7.18, 1.645, 6.248], [9.894, 5.877, 10.967], [1.966, 5.513, 5.575], [2.715, 3.862, 9.531], [10.245, 7.582, 7.207], [1.992, 9.364, 10.177], [9.483, 6.96, 12.072], [6.762, 8.245, 5.179], [7.498, 1.3, 7.826], [7.966, 9.477, 12.18], [8.402, 5.485, 7.342], [5.38, 9.964, 12.094], [0.429, 5.288, 7.914], [8.138, 4.628, 16.057], [3.124, 0.401, 6.6], [3.268, 7.054, 7.338], [2.471, 7.768, 14.351], [1.653, 4.025, 10.754], [1.978, 3.65, 12.312], [9.973, 4.476, 5.622], [5.216, 5.97, 10.911], [3.74, 8.527, 13.616], [5.882, 6.712, 7.166], [8.984, 0.588, 15.087], [3.925, 5.185, 11.462], [7.022, 10.269, 9.95], [1.796, 0.036, 7.47], [5.55, 1.588, 6.049], [4.544, 6.226, 7.924], [1.684, 0.429, 10.698], [3.195, 3.532, 8.016], [9.287, 6.43, 9.543], [8.816, 8.21, 15.888], [8.686, 7.953, 14.311], [9.572, 9.758, 15.88], [1.057, 1.199, 8.364], [6.973, 10.341, 8.375], [4.412, 6.795, 5.04], [4.245, 4.676, 7.542], [9.366, 8.758, 5.188], [4.045, 2.17, 8.125], [9.711, 0.828, 13.657], [7.913, 9.271, 5.768], [8.308, 4.665, 5.944], [7.144, 5.593, 5.141], [2.264, 9.379, 8.515], [3.316, 8.821, 10.948], [2.872, 6.86, 5.76], [5.365, 10.351, 8.017], [4.782, 6.532, 9.457], [7.734, 9.245, 7.417], [0.662, 8.603, 10.644], [6.051, 6.814, 5.554], [9.525, 0.949, 10.208], [7.751, 3.126, 5.918], [6.851, 10.452, 11.584], [2.733, 6.136, 14.156], [6.596, 5.177, 10.995], [9.585, 1.767, 16.055], [1.903, 3.441, 7.004], [9.159, 4.544, 11.593], [0.908, 4.65, 6.481], [7.429, 8.573, 16.716], [4.41, 8.665, 12.137], [0.64, 10.018, 6.499], [0.274, 8.526, 6.007], [4.538, 0.976, 7.167], [0.552, 1.32, 9.91], [1.712, 7.989, 5.37], [6.98, 1.542, 11.95], [7.382, 0.619, 15.19], [2.263, 5.797, 22.139], [8.257, 2.401, 19.99], [10.236, 2.302, 21.933], [1.91, 2.515, 18.124], [2.264, 9.298, 22.142], [2.867, 2.206, 19.918], [2.762, 5.649, 19.824], [1.715, 9.287, 18.063], [7.982, 5.84, 20.023], [6.873, 3.73, 16.566], [3.729, 9.296, 23.539], [6.394, 0.554, 22.438], [7.509, 2.305, 22.14], [4.981, 5.803, 21.955], [6.394, 7.551, 22.438], [3.768, 2.792, 14.275], [5.024, 0.55, 23.912], [5.216, 8.866, 18.09], [7.839, 4.053, 23.956], [8.67, 9.074, 20.294], [6.846, 4.062, 20.396], [9.901, 7.398, 16.779], [7.506, 9.303, 22.143], [7.092, 7.708, 20.381], [3.729, 2.296, 23.54], [8.986, 2.302, 23.52], [10.278, 7.552, 23.887], [7.838, 0.554, 23.955], [10.234, 5.801, 21.932], [3.728, 5.797, 23.537], [4.981, 9.302, 21.956], [9.487, 7.188, 19.692], [0.472, 7.73, 18.372], [2.581, 7.546, 23.956], [9.843, 2.038, 18.803], [2.581, 4.047, 23.955], [5.024, 7.548, 23.913], [1.149, 0.547, 22.42], [6.68, 5.729, 18.483], [0.246, 3.879, 18.387], [1.149, 4.047, 22.418], [1.748, 7.446, 20.246], [2.581, 0.546, 23.96], [5.703, 3.911, 18.385], [8.986, 5.801, 23.52], [3.171, 2.502, 16.184], [4.06, 3.986, 19.738], [10.279, 4.048, 23.888], [3.881, 6.509, 18.419], [10.276, 0.551, 23.888], [5.024, 4.05, 23.914], [4.798, 6.524, 15.883], [4.982, 2.304, 21.957], [7.774, 0.408, 20.305], [4.899, 1.491, 16.308], [3.617, 4.573, 13.296], [1.424, 5.713, 18.189], [2.264, 2.295, 22.142], [5.975, 7.201, 17.22], [1.148, 7.548, 22.418], [8.985, 9.301, 23.52], [3.016, 5.858, 16.492], [7.508, 5.802, 22.141], [5.596, 4.624, 13.618], [9.266, 4.314, 19.686], [7.839, 7.551, 23.954], [6.394, 4.052, 22.438], [10.234, 9.301, 21.933], [6.816, 2.258, 18.67], [1.459, 4.034, 20.265], [9.535, 4.42, 16.904], [10.02, 9.069, 12.515], [1.158, 8.376, 13.654], [4.161, 4.098, 17.089], [8.483, 4.117, 14.512], [0.952, 5.491, 10.741], [2.33, 7.716, 15.974], [4.204, 0.972, 19.228], [8.213, 2.85, 10.506], [0.502, 2.91, 10.322], [6.154, 2.509, 14.423], [7.502, 6.082, 13.24], [9.723, 9.514, 18.708], [0.513, 0.54, 17.484], [7.599, 6.16, 15.933], [1.896, 4.174, 15.763], [1.672, 0.625, 20.357], [5.368, 7.34, 11.88], [3.464, 9.3, 19.605], [1.64, 1.266, 15.775], [6.356, 0.251, 17.453], [0.254, 3.024, 14.397]]}, "structure_after_r2SCAN": {"cell_angstrom": [10.5, 10.5, 29.0], "elements": "O Si Si Si O O O Si O O O O O O O Si O O Si Si O O Si O O Si O O Si O Si O Si O Si O O O Si O O O O O Si Si O O O Si O O O O Si O O Si O O O O O Si O Si O Si Si Si O O O O Hf O O O Hf Hf O Hf O Hf Hf O O Hf O O O O Hf O O O O Hf Hf O O O Hf O O Hf O O O O Hf O Hf Hf O O Hf Hf Hf O O O O O O O O O Hf O O Hf Hf Hf Hf O O O O Hf O O O O Ce O O O O O O Pm O Pm Pm O Ce O O O O Pm O Pm Pm", "tags": "000101011001010100111011011100010111100000010000100101010111101011000101121212111112222212121112122222221121222112121211212212111121221211222111111111111111111111111", "positions_angstrom": [[7.743, 0.365, 5.373], [9.655, 6.299, 7.992], [7.18, 1.645, 6.248], [9.913, 5.779, 10.911], [1.966, 5.513, 5.575], [2.728, 3.845, 9.518], [10.245, 7.582, 7.207], [2.078, 9.333, 10.172], [9.571, 6.821, 12.066], [6.762, 8.245, 5.179], [7.498, 1.3, 7.826], [8.151, 9.452, 12.088], [8.402, 5.485, 7.342], [5.54, 9.956, 12.168], [0.429, 5.288, 7.914], [8.678, 4.525, 15.81], [3.124, 0.401, 6.6], [3.268, 7.054, 7.338], [2.679, 7.55, 14.255], [1.677, 3.958, 10.725], [2.133, 3.567, 12.239], [9.973, 4.476, 5.622], [5.368, 6.016, 10.878], [3.797, 8.577, 13.616], [5.882, 6.712, 7.166], [9.489, 0.624, 14.951], [4.24, 4.972, 11.359], [7.017, 10.296, 9.947], [1.796, 0.036, 7.47], [5.55, 1.588, 6.049], [4.544, 6.226, 7.924], [1.656, 0.362, 10.706], [3.195, 3.532, 8.016], [9.322, 6.45, 9.539], [9.25, 8.199, 15.693], [8.801, 7.98, 14.177], [10.055, 9.706, 15.605], [1.057, 1.199, 8.364], [6.973, 10.341, 8.375], [4.412, 6.795, 5.04], [4.245, 4.676, 7.542], [9.366, 8.758, 5.188], [4.045, 2.17, 8.125], [10.088, 0.86, 13.457], [7.913, 9.271, 5.768], [8.308, 4.665, 5.944], [7.144, 5.593, 5.141], [2.264, 9.379, 8.515], [3.45, 8.924, 10.937], [2.872, 6.86, 5.76], [5.365, 10.351, 8.017], [4.806, 6.555, 9.452], [7.734, 9.245, 7.417], [0.827, 8.462, 10.655], [6.051, 6.814, 5.554], [9.518, 0.901, 10.102], [7.751, 3.126, 5.918], [6.992, 10.408, 11.586], [3.259, 6.035, 13.953], [6.828, 5.406, 10.969], [10.257, 1.748, 15.849], [1.903, 3.441, 7.004], [9.194, 4.414, 11.442], [0.908, 4.65, 6.481], [7.996, 8.456, 16.728], [4.506, 8.701, 12.154], [0.64, 10.018, 6.499], [0.274, 8.526, 6.007], [4.538, 0.976, 7.167], [0.557, 1.259, 9.9], [1.712, 7.989, 5.37], [7.169, 1.505, 11.962], [7.905, 0.619, 15.134], [3.014, 5.449, 21.702], [8.87, 2.033, 19.567], [10.988, 1.954, 21.495], [2.521, 2.248, 17.691], [3.015, 8.95, 21.705], [3.521, 1.921, 19.469], [3.416, 5.339, 19.41], [2.462, 9.06, 17.67], [8.668, 5.502, 19.548], [7.436, 3.531, 16.191], [4.481, 8.948, 23.102], [7.145, 0.206, 22.0], [8.261, 1.957, 21.703], [5.733, 5.455, 21.518], [7.145, 7.203, 22.001], [4.31, 2.396, 13.822], [5.776, 0.202, 23.475], [5.707, 8.629, 17.902], [8.591, 3.706, 23.519], [9.398, 8.699, 19.805], [7.49, 3.698, 19.955], [10.402, 7.29, 16.353], [8.258, 8.955, 21.705], [7.806, 7.345, 19.962], [4.481, 1.948, 23.102], [9.738, 1.954, 23.083], [11.03, 7.204, 23.45], [8.59, 0.206, 23.518], [10.986, 5.453, 21.495], [4.48, 5.449, 23.1], [5.733, 8.954, 21.519], [10.173, 6.815, 19.134], [1.24, 7.428, 17.746], [3.333, 7.198, 23.519], [10.51, 1.72, 18.47], [3.333, 3.699, 23.518], [5.776, 7.2, 23.476], [1.901, 0.199, 21.983], [7.247, 5.4, 18.137], [0.813, 3.581, 18.096], [1.901, 3.699, 21.98], [2.464, 7.148, 19.819], [3.332, 0.198, 23.523], [6.323, 3.581, 17.972], [9.738, 5.453, 23.083], [3.678, 2.196, 15.727], [4.695, 3.66, 19.343], [11.031, 3.7, 23.451], [4.591, 6.181, 18.064], [11.028, 0.203, 23.451], [5.776, 3.702, 23.476], [5.322, 6.565, 15.578], [5.734, 1.956, 21.519], [8.411, 0.029, 19.843], [5.421, 1.307, 15.995], [3.966, 4.296, 13.155], [2.108, 5.34, 17.776], [3.016, 1.947, 21.704], [6.488, 6.991, 17.032], [1.9, 7.2, 21.98], [9.737, 8.953, 23.083], [3.691, 5.556, 16.125], [8.26, 5.454, 21.704], [5.925, 4.477, 13.57], [9.943, 3.917, 19.5], [8.591, 7.203, 23.517], [7.145, 3.704, 22.001], [10.986, 8.953, 21.495], [7.473, 1.928, 18.206], [2.123, 3.708, 19.857], [9.981, 4.372, 16.803], [10.188, 8.921, 12.49], [1.27, 8.005, 13.67], [4.734, 3.834, 16.668], [9.111, 4.11, 14.274], [0.986, 5.416, 10.73], [2.565, 7.308, 15.9], [4.867, 0.699, 18.806], [8.274, 2.724, 10.42], [0.532, 2.827, 10.363], [6.591, 2.349, 14.225], [7.691, 6.002, 13.2], [10.546, 9.192, 18.335], [1.192, 0.273, 17.141], [8.02, 6.007, 15.699], [2.573, 3.911, 15.161], [2.378, 0.294, 19.926], [5.381, 7.341, 11.893], [4.005, 9.062, 19.311], [2.226, 0.893, 15.387], [6.741, 0.009, 17.188], [0.644, 2.937, 14.027]]}, "notes_on_the_results": {"known_limit": "Where our DFT code holds a lanthanide's 4f shell in the core, it uses pslibrary's PAW files with an added f projector. That projector was set by agreement with VASP, so a repeat in VASP isn't wholly independent. "}, "run_times": ["melt and quench of 2 cells with the learned potential PET-MAD, 64 runs (165 atoms): 2,588 to 6,067 s each on 4 vCPUs (AMD EPYC, Intel Xeon).", "r²SCAN relaxation in our DFT code, 128 runs (165 atoms): 529 to 2,604 s each on 16 vCPUs (AMD EPYC, Intel Xeon).", "HSE06 single point in our DFT code, 4 runs (165 atoms): 817 to 1,322 s each on 16 vCPUs (AMD EPYC, Intel Xeon)."]}